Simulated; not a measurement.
{"material": "amorphous Al₀.₇Ti₀.₃O₁.₆₅ on AlGaAs₂", "family": "amorphous insulators on silicon, germanium and other cubic channels", "design": {"channel": "AlGaAs2", "host": "Al", "guest": "Ti", "share": 0.3, "nitrogen": 0}, "what": "one cell of amorphous Al₀.₇Ti₀.₃O₁.₆₅", "formula": "Al30Ti13O71", "method": "Quenched from the melt with the learned potential PET-MAD, which also gave the vibrations, and relaxed with its cell in r²SCAN (our DFT code). The gap with vibrations is from one snapshot, so its difference from the gap at rest is noisy. A gap is at Γ. It passes over one filled level for every 20 anions, and up to as many empty ones that are spread over fewer than ten atoms. The optical permittivity is from r²SCAN in VASP.", "check_against_measurements": {"summary": "This method failed its check, against internal photoemission from one group on 12 channels and photoemission from seven groups on silicon. Between channels, a change in the insulator's conduction edge over the channel's valence edge was 0.68 eV off (root mean square), where 0.5 was allowed and predicting no change gives 0.70. A change of insulator was 0.69 eV off for electrons, against 0.64, and 0.87 for holes, against 0.92. Without silica, both were about twice as far off as predicting no change. Against internal photoemission, the conduction edges of insulators other than silica lay 0.5 eV too low on silicon, on average, and 0.5 eV too high on germanium. Barriers for holes were 0.7 eV too high on average, and Al₂O₃'s and HfO₂'s on silicon 0.9 to 2.3 eV too high. Nine of the alloy channels weren't compared, SiGe among them. The channel's gap, which the barrier for electrons subtracts, is unchecked, as are the density, the permittivity and the bonds.", "properties": {}}, "caveats": ["By our own rule, a cell is partly crystallised if its cations' strongest Bragg peak is over half a perfect crystal's. Glassy ones have 0.15 to 0.4 of it, and some lie between.", "The hybrid's gaps of these glasses can miss those of real films by about 2 eV either way. Silica's is 9.9 eV against a measured 8.9 (Afanas'ev and Stesmans, 2000)."], "quench_ps": 13.8, "partly_crystallised": false, "density_g_cm3": 2.877, "optical_permittivity_zz": 2.985, "gap_ev": {"r2scan": 3.533, "hse06": 4.935, "dielectric_dependent_pbe0": 6.636, "dielectric_dependent_pbe0_with_vibrations": 6.224}, "cations": {"Al": {"anions_around": 4.3, "median_bond_angstrom": 1.792}, "Ti": {"anions_around": 4.846, "median_bond_angstrom": 1.909}}, "largest_force_left_ev_angstrom": 0.046, "structure_from_learned_potential": {"lattice_angstrom": [[11.428, 0.0, 0.0], [0.0, 11.428, 0.0], [0.0, 0.0, 11.428]], "sites_fractional": [["O", 0.3947, 0.7801, 0.3085], ["O", 0.483, 0.6188, 0.4866], ["O", 0.5844, 0.9499, 0.4039], ["Al", 0.687, 0.2348, 0.1949], ["O", 0.3467, 0.2651, 0.6255], ["Ti", 0.247, 0.8886, 0.659], ["Al", 0.1193, 0.428, 0.6981], ["O", 0.9666, 0.441, 0.7058], ["Ti", 0.837, 0.1012, 0.3447], ["Ti", 0.6512, 0.6154, 0.459], ["O", 0.8422, 0.7174, 0.9758], ["O", 0.3599, 0.1889, 0.8233], ["O", 0.4603, 0.645, 0.102], ["O", 0.2646, 0.0439, 0.692], ["O", 0.2681, 0.7943, 0.0943], ["Ti", 0.9701, 0.8176, 0.924], ["Al", 0.7049, 0.4348, 0.7246], ["Ti", 0.5216, 0.7251, 0.2152], ["O", 0.4855, 0.9648, 0.8549], ["Al", 0.6818, 0.3392, 0.4676], ["O", 0.3875, 0.2754, 0.1929], ["Al", 0.9846, 0.2428, 0.1446], ["Al", 0.9684, 0.7787, 0.6323], ["Al", 0.3769, 0.2757, 0.4744], ["O", 0.044, 0.3534, 0.2405], ["O", 0.8453, 0.2072, 0.1942], ["O", 0.5571, 0.3716, 0.7057], ["O", 0.0786, 0.5041, 0.3883], ["Al", 0.8443, 0.0168, 0.6398], ["O", 0.7846, 0.0435, 0.4989], ["O", 0.517, 0.3631, 0.4817], ["O", 0.1177, 0.2837, 0.6603], ["Al", 0.2592, 0.7707, 0.9442], ["O", 0.0782, 0.1179, 0.1155], ["O", 0.7153, 0.2325, 0.3642], ["O", 0.5856, 0.8557, 0.166], ["Ti", 0.2875, 0.6005, 0.7348], ["O", 0.9802, 0.5242, 0.9493], ["Al", 0.4767, 0.0135, 0.4982], ["O", 0.3344, 0.6466, 0.8918], ["O", 0.9814, 0.6716, 0.5303], ["Al", 0.1708, 0.1675, 0.9965], ["O", 0.7509, 0.0106, 0.7605], ["O", 0.1084, 0.7411, 0.9604], ["O", 0.3592, 0.9056, 0.519], ["Ti", 0.1312, 0.4362, 0.9814], ["Al", 0.7202, 0.6364, 0.91], ["Al", 0.6194, 0.9755, 0.2542], ["Al", 0.2326, 0.1944, 0.7189], ["O", 0.279, 0.0536, 0.9997], ["O", 0.125, 0.1507, 0.8474], ["O", 0.1427, 0.8752, 0.2469], ["Al", 0.8889, 0.588, 0.0632], ["O", 0.5765, 0.1189, 0.2147], ["Al", 0.1103, 0.6118, 0.4923], ["Al", 0.1042, 0.347, 0.3863], ["O", 0.6307, 0.6237, 0.282], ["O", 0.1016, 0.8636, 0.6281], ["O", 0.2294, 0.6924, 0.4385], ["O", 0.7295, 0.4733, 0.4023], ["O", 0.9865, 0.0597, 0.3189], ["O", 0.6511, 0.5344, 0.6043], ["O", 0.4893, 0.4413, 0.9927], ["O", 0.8655, 0.5183, 0.2051], ["Al", 0.0444, 0.9869, 0.1966], ["Al", 0.7067, 0.8969, 0.5053], ["O", 0.7136, 0.3677, 0.8671], ["O", 0.6454, 0.3878, 0.1821], ["O", 0.4247, 0.141, 0.4136], ["O", 0.3979, 0.5141, 0.6919], ["O", 0.6035, 0.1653, 0.8155], ["Ti", 0.3676, 0.742, 0.473], ["O", 0.5784, 0.6617, 0.8812], ["Al", 0.5064, 0.4774, 0.5918], ["O", 0.183, 0.474, 0.829], ["Ti", 0.3581, 0.3773, 0.0816], ["O", 0.0347, 0.6345, 0.1573], ["O", 0.7733, 0.3317, 0.6069], ["Ti", 0.4858, 0.2302, 0.7256], ["O", 0.9743, 0.9483, 0.8438], ["O", 0.2653, 0.8724, 0.8296], ["O", 0.5963, 0.9011, 0.6168], ["Ti", 0.9383, 0.2891, 0.6171], ["O", 0.7711, 0.988, 0.2661], ["Al", 0.9328, 0.5622, 0.8015], ["O", 0.2345, 0.4867, 0.0929], ["O", 0.8505, 0.8695, 0.6039], ["Al", 0.7271, 0.2144, 0.8992], ["O", 0.7168, 0.7502, 0.4587], ["Al", 0.2976, 0.8771, 0.2244], ["O", 0.8707, 0.1731, 0.9047], ["O", 0.9712, 0.7112, 0.7759], ["O", 0.9951, 0.8808, 0.086], ["O", 0.1741, 0.543, 0.6171], ["O", 0.9824, 0.29, 0.4714], ["Al", 0.0127, 0.5112, 0.2512], ["Al", 0.6484, 0.3988, 0.0162], ["Al", 0.4688, 0.598, 0.9581], ["Al", 0.4276, 0.1383, 0.2554], ["O", 0.7338, 0.5364, 0.0307], ["Al", 0.7191, 0.4998, 0.2494], ["O", 0.6676, 0.2419, 0.0371], ["O", 0.9412, 0.1322, 0.6752], ["Ti", 0.3395, 0.0239, 0.8618], ["O", 0.5169, 0.1023, 0.6248], ["O", 0.247, 0.3192, 0.4119], ["O", 0.3179, 0.7315, 0.6477], ["Ti", 0.5974, 0.0006, 0.7417], ["Al", 0.9781, 0.1033, 0.8298], ["O", 0.0444, 0.3093, 0.0158], ["O", 0.3607, 0.0092, 0.2279], ["Al", 0.107, 0.7707, 0.1256], ["O", 0.2577, 0.3003, 0.9882], ["O", 0.7815, 0.564, 0.7876]]}, "structure_after_r2scan": {"lattice_angstrom": [[11.263, -0.036, -0.013], [-0.036, 11.479, 0.206], [-0.013, 0.206, 11.466]], "sites_fractional": [["O", 0.396, 0.7841, 0.3061], ["O", 0.4803, 0.6181, 0.4847], ["O", 0.5865, 0.9501, 0.4027], ["Al", 0.6859, 0.2381, 0.1995], ["O", 0.3475, 0.2643, 0.6281], ["Ti", 0.2482, 0.8892, 0.6534], ["Al", 0.1189, 0.4262, 0.7005], ["O", 0.9642, 0.4395, 0.7085], ["Ti", 0.8417, 0.1028, 0.3461], ["Ti", 0.6513, 0.6159, 0.4571], ["O", 0.8399, 0.72, 0.9702], ["O", 0.3603, 0.1833, 0.8272], ["O", 0.4648, 0.6512, 0.0978], ["O", 0.2635, 0.0436, 0.6933], ["O", 0.2685, 0.7963, 0.0936], ["Ti", 0.9695, 0.8202, 0.9192], ["Al", 0.7063, 0.4365, 0.7249], ["Ti", 0.5223, 0.7292, 0.2124], ["O", 0.4895, 0.9569, 0.8557], ["Al", 0.6824, 0.3378, 0.4684], ["O", 0.3897, 0.2768, 0.2009], ["Al", 0.9876, 0.2441, 0.1482], ["Al", 0.97, 0.7763, 0.6263], ["Al", 0.3797, 0.2718, 0.4769], ["O", 0.0466, 0.3529, 0.2431], ["O", 0.8456, 0.2085, 0.1969], ["O", 0.5562, 0.3723, 0.7094], ["O", 0.0782, 0.503, 0.3881], ["Al", 0.8498, 0.0121, 0.6416], ["O", 0.7887, 0.0448, 0.5012], ["O", 0.5176, 0.3627, 0.4847], ["O", 0.117, 0.2845, 0.6613], ["Al", 0.2598, 0.7681, 0.945], ["O", 0.0792, 0.1203, 0.1116], ["O", 0.7162, 0.2339, 0.3666], ["O", 0.588, 0.8619, 0.1652], ["Ti", 0.286, 0.6003, 0.7357], ["O", 0.9811, 0.5317, 0.9464], ["Al", 0.4861, 0.0095, 0.5062], ["O", 0.3299, 0.6432, 0.8936], ["O", 0.9778, 0.6707, 0.527], ["Al", 0.1811, 0.1538, 0.9956], ["O", 0.7555, 0.9975, 0.7627], ["O", 0.1066, 0.7436, 0.9609], ["O", 0.3598, 0.9061, 0.5182], ["Ti", 0.1257, 0.4358, 0.9823], ["Al", 0.7191, 0.6382, 0.9029], ["Al", 0.6239, 0.9765, 0.2549], ["Al", 0.2319, 0.1928, 0.721], ["O", 0.2791, 0.035, 0.9964], ["O", 0.1244, 0.1527, 0.8505], ["O", 0.1387, 0.8739, 0.2437], ["Al", 0.8885, 0.5892, 0.0601], ["O", 0.577, 0.1194, 0.2185], ["Al", 0.1074, 0.6101, 0.4901], ["Al", 0.1049, 0.3466, 0.3888], ["O", 0.6335, 0.6273, 0.2797], ["O", 0.1021, 0.8653, 0.6162], ["O", 0.2266, 0.694, 0.4351], ["O", 0.7291, 0.4734, 0.4028], ["O", 0.9932, 0.0642, 0.3163], ["O", 0.6511, 0.5347, 0.6031], ["O", 0.4873, 0.443, 0.994], ["O", 0.8647, 0.516, 0.2024], ["Al", 0.0408, 0.9874, 0.1935], ["Al", 0.7085, 0.8977, 0.5067], ["O", 0.7148, 0.369, 0.8687], ["O", 0.6439, 0.3901, 0.1834], ["O", 0.4282, 0.1386, 0.4197], ["O", 0.3962, 0.5146, 0.6919], ["O", 0.609, 0.1612, 0.8181], ["Ti", 0.3661, 0.7432, 0.4713], ["O", 0.5753, 0.6625, 0.8738], ["Al", 0.504, 0.4766, 0.5918], ["O", 0.1838, 0.4679, 0.8297], ["Ti", 0.3557, 0.3734, 0.0839], ["O", 0.0337, 0.6361, 0.1557], ["O", 0.7713, 0.3323, 0.6088], ["Ti", 0.4867, 0.2296, 0.7282], ["O", 0.9803, 0.9495, 0.8331], ["O", 0.2677, 0.8664, 0.8246], ["O", 0.5912, 0.9117, 0.6129], ["Ti", 0.9366, 0.29, 0.6181], ["O", 0.7778, 0.9881, 0.2702], ["Al", 0.9345, 0.564, 0.7981], ["O", 0.234, 0.4819, 0.0935], ["O", 0.849, 0.8665, 0.6033], ["Al", 0.7261, 0.2171, 0.9061], ["O", 0.7119, 0.7529, 0.4594], ["Al", 0.2959, 0.8803, 0.221], ["O", 0.867, 0.1651, 0.909], ["O", 0.9768, 0.7121, 0.7715], ["O", 0.9933, 0.8853, 0.0796], ["O", 0.1716, 0.5441, 0.6181], ["O", 0.9798, 0.289, 0.4725], ["Al", 0.0136, 0.5099, 0.2494], ["Al", 0.648, 0.4007, 0.0174], ["Al", 0.4681, 0.5985, 0.958], ["Al", 0.4271, 0.1374, 0.2627], ["O", 0.7331, 0.5372, 0.0252], ["Al", 0.7173, 0.5009, 0.2503], ["O", 0.665, 0.245, 0.0416], ["O", 0.9391, 0.1335, 0.6778], ["Ti", 0.3421, 0.0152, 0.8579], ["O", 0.5196, 0.1072, 0.6283], ["O", 0.2489, 0.3171, 0.4143], ["O", 0.3166, 0.7309, 0.6451], ["Ti", 0.6012, 0.0035, 0.7447], ["Al", 0.976, 0.1036, 0.8323], ["O", 0.0256, 0.3225, 0.0186], ["O", 0.3511, 0.0157, 0.2293], ["Al", 0.1046, 0.7741, 0.1235], ["O", 0.2531, 0.2927, 0.9964], ["O", 0.7813, 0.5669, 0.7837]]}, "run_times": ["r²SCAN and HSE06 on the channel's crystal in our DFT code (8 atoms): 41 s on 16 vCPUs (AMD EPYC).", "melt, quench and vibrations of the glass with PET-MAD, 6 runs (114 atoms): 2,612 to 3,048 s each on 4 vCPUs (AMD EPYC).", "r²SCAN relaxation of the glass in our DFT code, 6 runs (114 atoms): 104 to 600 s each on 16 vCPUs (AMD EPYC, Intel Xeon).", "levels of the glass in our DFT code, once with HSE06 and twice with dielectric-dependent PBE0, 6 runs (114 atoms): 201 to 953 s each on 16 vCPUs (AMD EPYC).", "melt and quench of the insulator on the channel with PET-MAD, 10 runs (251 atoms): 577 to 1,556 s each on 16 vCPUs (AMD EPYC, Intel Xeon).", "r²SCAN relaxation of the stack in our DFT code, 10 runs (251 atoms): 213 to 813 s each on 16 vCPUs (AMD EPYC, Intel Xeon)."]}